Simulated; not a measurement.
{"series": "Scattering at TiSi2(010), ending in Si that lies 0.72 Å above the next layer, of Ti, with roughness on the atoms' scale", "what_changes": "the roughness", "about": "These values are gathered from the members' own records, and the series may have further members that aren't given here. A pair of members is compared in the methods that have both. The methods disagree on it if two put it in opposite orders, each by more than any stated margin, and it's otherwise too close to tell if one is within that margin. Signs are counted likewise. A percentage is null where the mean size is within the margin. Agreement between methods doesn't show that they're right.", "quantities": [{"quantity": "drift_lost", "methods_and_checks": ["Plane-wave PAW DFT in the DFT code gave the probabilities with which the face reflects each Bloch state at the Fermi level of a half-infinite crystal into each other one. Boltzmann's equation then gave what that costs a current along the face, with the crystal's own band velocities and one mean free path for all states. Nothing is fitted. Structures were relaxed in r²SCAN (with rVV10 under a sheet), in cells about 1 nm wide, but for steps and ordered layers. A learned potential first relaxed any defects and roughness, and annealed or melted any cover that was laid at random, which may have ordered. All methods share those structures. Faces and their endings were chosen by their geometry, and not by their energies. drift_lost is 0 for a face that keeps every electron's velocity along it, and 1 for a diffuse one, and it passes 1 where electrons are turned back. One minus it is the specularity that gives a thick film the same resistivity under Fuchs' boundary condition on this crystal's own Fermi surface. That isn't the one that the free-electron formula would fit, nor the share that keeps its wavevector. The added resistivity times the thickness is for one such face on a film that is much thicker than the mean free path, and doesn't depend on that path. Both are means over the current's directions in the face, unless one is named. A point defect's cross-section is the rise in drift_lost over the flat bare face's, times the area for each defect. The atoms are frozen. Left out are roughness on scales beyond the cell, any conduction by surface states or by a covering layer itself, collisions while an electron lingers at the face, and a thin film's own quantised bands. This method missed its lab check. The main method differed from 14 measured rises in resistivity of thin single-crystal films, of 6 elemental metals, by a factor of 1.8 on average (all too low), with a guessed roughness or cover and the other face diffuse. In the one magnet it was over fourfold too low. It differed from 12 measured effects of covering or roughening a face by a factor of 2.0 on average, and on differences between one metal's covers did hardly better than predicting none. Nearly all of those measurements are from one laboratory. No compound has a firm check. Earlier calculations of scattering at faces missed too. For adsorbates in eight small cells, a cutoff of 570 eV, a thicker slab and a denser self-consistent mesh each moved drift_lost by at most 1.5%, four times the summed k-points by at most 3% (but one bare face's by 7%), and a deeper and finer relaxation by at most 6%. Cells 1.5 times as wide moved it by at most 3% for four rough faces and by +13% for an oxidised one, and raised four lone adsorbates' cross-sections by 0 to 23%. A smearing of 0.2 eV can itself change a face's reflections. Quantum wave packets, in tight-binding models fitted to DFT, were run on wide unrelaxed films 4 to 10 nm thick, with a lifetime of 15 fs. Their rise over the bulk's resistivity was the following multiple of this model's for the same finite film: 1.07 to 1.4 for rough Cu(111) and Cu(100), 1.4 to 1.6 for rough Rh(111), 1.6 to 2.4 for rough Mo(100), 0.8 to 0.9 for flat Cu(111), 1.2 to 1.3 for flat Rh(111), and 1.6 to 1.9 for flat Mo(100). On flat Cu(100) they gave a rise of 2 to 4%, where this model gives under 0.5%."], "members": [{"member": "flat and bare", "note": "In this cell the flat bare face is reconstructed, with 4 of its atoms over 0.8 Å from any of the crystal's sites. It may differ in another cell or when warm.", "r²SCAN": 0.432, "PBEsol": 0.422, "LAK": 0.446}, {"member": "half of a further layer, on random sites", "note": "A whole layer of the conductor is 2.06 Å thick. In this cell the flat bare face is reconstructed, with 4 of its atoms over 0.8 Å from any of the crystal's sites. It may differ in another cell or when warm.", "r²SCAN": 0.804, "PBEsol": 0.8, "LAK": 0.816}, {"member": "half of a further layer, as a strip between two straight steps", "note": "A whole layer of the conductor is 2.06 Å thick. Its steps are about 12.8 Å apart. In this cell the flat bare face is reconstructed, with 3 of its atoms over 0.8 Å from any of the crystal's sites. It may differ in another cell or when warm.", "r²SCAN": 0.561, "PBEsol": 0.56, "LAK": 0.561}], "agreement": {"margin": 0.02, "all methods": {"on_each_member's_sign": {"agree": 3, "disagree": 0}, "on_each_pair's_order": {"agree": 3, "disagree": 0}}, "PBEsol against r²SCAN": {"on_each_member's_sign": {"agree": 3, "disagree": 0}, "on_each_pair's_order": {"agree": 3, "disagree": 0}, "mean_difference": -0.005, "mean_absolute_difference_as_percent_of_the_mean_size": 0.8, "mean_absolute_difference_in_changes_between_members_as_percent_of_their_mean_size": 2.4}, "LAK against r²SCAN": {"on_each_member's_sign": {"agree": 3, "disagree": 0}, "on_each_pair's_order": {"agree": 3, "disagree": 0}, "mean_difference": 0.00867, "mean_absolute_difference_as_percent_of_the_mean_size": 1.4, "mean_absolute_difference_in_changes_between_members_as_percent_of_their_mean_size": 3.8}}}]}